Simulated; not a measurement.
{"formula": "Th2Se5", "space_group": "Pbcn", "property": "relaxed structure and ground state", "method": {"name": "optB88-vdW", "program": "VASP 6.6.1", "in_general": "The crystal is relaxed with density functional theory in VASP, a plane-wave PAW code, using optB88-vdW, a nonlocal van der Waals functional, with spin. DFT starts from a learned potential's guess (PET-MAD or PET-OMat) where that lies near the starting structure, and from the starting structure too where the guess goes far. A few collinear magnetic orders are tried wherever a moment survives, and the relaxation keeps the starting symmetry unless such an order lowers it. All this is at 0 K, for perfectly ordered crystals, without zero-point energy, spin–orbit coupling or a Hubbard U. VASP gives the energies, forces and stresses, and our own optimiser moves the atoms and the cell, with the stress corrected for the finite cutoff."}, "notes": ["Thorium has no stable isotope, so this crystal is radioactive."], "structure": {"cell": {"a": 8.046, "b": 10.761, "c": 8.046}, "sites": [["Th", "8d", 0.2582, 0.1472, -0.0084], ["Se", "4c", 0, 0.7497, 0.25], ["Se", "8d", 0.1138, 0.1024, 0.3633], ["Se", "8d", 0.1294, 0.394, 0.1201]], "relaxed_in": "optB88-vdW", "starting_structure": "a measured one from the Crystallography Open Database", "before_relaxation": {"space_group": "Pbcn", "cell": {"a": 7.922, "b": 10.715, "c": 7.938}, "sites": [["Th", "8d", 0.245, 0.147, 0.007], ["Se", "4c", 0, 0.755, 0.25], ["Se", "8d", 0.1, 0.112, 0.372], ["Se", "8d", 0.14, 0.4, 0.129]]}}, "values": {"volume_Å3_per_atom": 24.88, "density_g_per_cm3": 8.19, "formation_energy_eV_per_atom": -1.623, "band_gap_eV": 0.54, "least_direct_gap_eV": 0.58, "magnetic_order": "none"}, "measured": ["Measured at an unlisted temperature: a = 7.922 Å, b = 10.715 Å and c = 7.938 Å (Zeitschrift für Kristallographie 214, 341, 1999; COD 8103517). The relaxed volume is 3.4% larger. In the measured cell, the relaxed fractional coordinates put every atom within 0.17 Å of its measured place."], "notes_on_the_results": {"notes": ["Relaxed Th₂Se₅: space group Pbcn, 28 atoms in the primitive cell, 24.88 Å³ per atom, 8.19 g/cm³", "Neighbours: Th has 10 Se at 3.03 to 3.25 Å. Se1 has 4 Th at 3.05 Å. Se2 has 2 Se at 2.58 and 2.92 Å and 4 Th at 3.06 to 3.25 Å. Se3 has 2 Se at 2.92 and 2.95 Å and 4 Th (1 at 3.03, 1 at 3.05 and 2 at 3.15 Å).", "DFT ends in this structure both from the starting structure and from a learned potential's guess.", "Formation energy: −1.623 eV per atom, from fcc Th (space group Fm-3m) and trigonal Se (space group P3_121).", "Magnetism: no moments survive from a start with parallel spins.", "Band gap (optB88-vdW): 0.54 eV, indirect, from a point near k = (0.44, 0.49, 0.06) to a point near k = (0.34, 0.04, 0.17). At their nearest, the two edges' k-points lie 0.29 Å⁻¹ apart. The least direct gap is 0.58 eV, at a point near k = (0.45, 0.01, 0.05). Here k is in the reciprocal axes of the conventional cell."]}, "run_times": {"this_calculation": ["The learned potential PET-MAD, first guess at the structure, which DFT may not use (28 atoms): 11 s on 4 vCPUs (Intel Xeon).", "VASP, optB88-vdW single point, 3 runs (28 atoms): from 2.8 min (8 k-points, spin-polarised, light settings) to 5.2 min (32 k-points) on 32 vCPUs (Intel Xeon), summing to 11 min.", "The learned potential PET-OMat, finite-difference Hessian to precondition DFT's relaxation, 6 runs (28 atoms): 7 to 10 s each on 4 vCPUs (AMD EPYC), summing to 53 s.", "VASP, optB88-vdW relaxation, 6 runs (28 atoms): from 8.2 min (3×3×3 k-mesh, 5 steps) to 16 min (36 k-points, 7 steps) on 32 vCPUs, summing to 67 min.", "VASP, optB88-vdW single point with band energies (28 atoms, 36 k-points, bands at 430 k-points): 35 min on 32 vCPUs (AMD EPYC).", "Together these used 60 vCPU-hours."]}}